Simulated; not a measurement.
{"formula": "HfPtAu2", "space_group": "Pmmn", "property": "Mössbauer parameters", "of": {"nucleus": "197Au"}, "method": {"name": "r²SCAN", "program": "dft", "known_error": "Those of linear gold(I) were 11 to 38% too small, and those of square-planar gold(III) up to 1.9 mm/s off, most of all where the measured one is near zero."}, "notes": ["Spin–orbit coupling is left out, which can move the gradients at and beside Hf, Pt and Au. In our tests it moved some heavy elements' by next to nothing, and Bi's in Bi₂Se₃ by over half."], "structure": {"origin_choice": 2, "cell": {"a": 4.838, "b": 5.648, "c": 5.084}, "sites": [["Hf", "2a", 0.25, 0.25, 0.1372], ["Pt", "2b", 0.25, 0.75, 0.137], ["Au", "4e", 0.25, 0.5026, 0.6462]], "relaxed_in": "r²SCAN", "starting_structure": "a calculated one from the Alexandria database"}, "values": {"sites": {"Au": {"isomer_shift_mm_per_s": null, "quadrupole_splitting_mm_per_s": -0.58, "Vzz_1e21_V_per_m2": -5.37, "asymmetry": 0.27, "Vzz_axis": "towards a neighbouring Hf"}}}, "ground_state": {"method": "r²SCAN", "program": "dft", "energy_above_hull_meV_per_atom": 21, "magnetic_order": "none"}, "notes_on_the_results": {"notes": ["The parameters are for atoms at rest. Velocities are for the γ ray of 77.3 keV. The splitting has the sign of eQVzz, for the ground level's tabulated quadrupole moment Q of +547 mb (Stone, IAEA, INDC(NDS)-0833, 2021).", "At Au the isomer shift comes out as +2.27 mm/s.", "By Löwdin's projections in the DFT code, Au's d orbitals hold 9.60 electrons, and dxy + dx²−y² − (dxz + dyz)/2 − dz² is +0.03, with z along the axis of Vzz. These counts move charge from anions to cations, so they compare only between sites with like neighbours, and to about 0.03 electron. A positive imbalance makes Vzz more positive, but uneven p orbitals, which aren't counted, often outweigh it.", "The isomer shift is against a source in Pt, from the density at the nucleus by a straight line that is fitted to the measured shifts of 12 sites. It misses those by nearly a fifth of their range, so the shift isn't given as a value."]}, "run_times": {"this_property": ["r²SCAN single point with electric field gradients (8 atoms, 2,860 k-points): 46 s on 16 vCPUs (Intel Xeon).", "r²SCAN single point with electric field gradients on a coarser k-mesh as a check (8 atoms, 1,296 k-points): 2.0 min on 4 vCPUs (Intel Xeon).", "r²SCAN single point (8 atoms, 600 k-points): 43 s on 4 vCPUs (AMD EPYC).", "Together these used 23 vCPU-minutes."]}}